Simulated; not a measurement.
{"formula": "MgS", "space_group": "F-43m", "property": "vacancy", "of": {"defect": "Mg vacancy", "charge": 0}, "method": {"name": "r²SCAN supercell, relaxed in a fixed cell", "program": "dft", "known_error": "In 25 pure metals the vacancy's energy was 0.3 eV from the measured one on average and up to 1.1 eV off, and five vacancies other than O's in compounds with a gap were 0.2 to 1.1 eV too low; no alloy or metallic compound was checked, and of magnetic compounds only two oxides, whose O vacancies were 0.3 and 0.9 eV too high."}, "notes": ["It is in a supercell of 64 atoms that repeats every 11.3 Å.", "In the compound the chemical potential of Mg is at most its element's, and wherever it is lower, the vacancy costs less by as much.", "Only the neutral defect was calculated, though in a crystal with a gap a charged one may cost less.", "The remaining notes are on the crystal's structure and ground state.", "The gap in r²SCAN is typically 20 to 30% too narrow, by our tests."], "values": {"formation_energy_with_its_atom_put_in_its_element_eV": 6.79, "the_same_with_no_atom_moved_eV": 6.84, "element_as": "hcp Mg (space group P6_3/mmc)", "change_of_net_moment_muB": 2.0}, "structure": {"cell": {"a": 5.663}, "sites": [["Mg", "4a", 0, 0, 0], ["S", "4c", 0.25, 0.25, 0.25]], "relaxed_in": "r²SCAN", "starting_structure": "a calculated one from the Open Quantum Materials Database"}, "ground_state": {"method": "r²SCAN", "program": "dft", "energy_above_hull_meV_per_atom": 31, "magnetic_order": "none"}, "notes_on_the_results": {"notes": ["Relaxing moves the nearest atoms: 4 S by 0.09 Å outwards.", "The crystal's gap in r²SCAN is 4.14 eV, and the vacancy leaves 1.0 electrons in it, about 0.6 eV above the valence band, and 2.0 empty states in it, about 0.6 eV above the valence band.", "A learned potential (PET-OMat) gave DFT its first guess. It also pushed the atoms around this vacancy to look for other minima, and the lowest that it reached in that way led DFT to a higher form. A further starting structure for DFT had a new bond between two of the vacancy's anions. That gave no clearly lower form. Also relaxed: the same site from a pushed guess, 0.03 eV higher (its largest move is Mg's 2.33 Å, its shortest new contact is S–S at 2.12 Å and its highest filled level lies about 0.7 eV above the valence band).", "The remaining notes are on the crystal's structure and ground state.", "The crystal lies 31 meV per atom above another structure of this formula, a measured one (COD 9008672) in space group Fm-3m."]}, "run_times": {"this_property": ["The learned potential PET-OMat, relaxations of a supercell with a vacancy (63 atoms, 1 defect position): 40 s on 16 vCPUs (AMD EPYC).", "r²SCAN relaxation in a fixed cell, 5 runs (4 k-points): from 15 s (64 atoms, 4 steps) to 39 s (63 atoms, 12 steps) on 16 vCPUs (AMD EPYC), summing to 1.8 min.", "r²SCAN single point, 5 runs: from 5 s (2 atoms, 128 k-points) to 57 s (63 atoms, 4 k-points, spin-polarised) on 4 vCPUs (AMD EPYC), summing to 2.8 min.", "r²SCAN single point, 8 runs (63 atoms): from 17 s to 55 s (both of those: 4 k-points, spin-polarised) on 16 vCPUs, summing to 3.9 min.", "Together these used 1.9 vCPU-hours.", "Its runs, timed or not, include those on the perfect crystal, but not any shared ones behind its element's energy."]}}